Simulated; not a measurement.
{"formula": "K3VF6", "space_group": "C2/m", "property": "surface energy and band edges", "of": {"face": "(0 0 1)", "termination": "half a plane of K, with F at 1.02 Å beneath it as cut"}, "method": {"name": "r²SCAN+U (U = 1 eV on V) on a slab", "program": "dft"}, "notes": ["The cut leaves half of one plane on each side, and a face that ends in a whole plane can have very different values.", "The cut breaks 15.8 K–F (2.53 to 2.67 Å) bonds per nm², for the two new faces together.", "The slab is bare and stoichiometric. A learned potential (PET-OMat) chose its cut and starting positions, from which r²SCAN+U relaxed it, with its middle held.", "The remaining notes are on the crystal's structure and ground state.", "In our tests on five chlorides and bromides, the gap in r²SCAN with a U was up to 1.5 eV too narrow. We have tested no fluoride, whose gap may be several eV too narrow.", "r²SCAN+U can choose the wrong magnetic order, or give one to a crystal that really has none.", "With a U, an order of the d orbitals can distort a crystal far more than it really does."], "caution": "Some of these results are doubtful; see the notes after them.", "values": {"surface_energy_J_per_m2": null, "ionisation_energy_eV": null, "electron_affinity_eV": null}, "structure": {"cell": {"a": 10.429, "b": 6.074, "c": 6.266, "beta": 123.52}, "sites": [["K", "2a", 0, 0, 0], ["K", "4i", 0.241, 0, 0.7279], ["V", "2d", 0, 0.5, 0.5], ["F", "4i", 0.2918, 0, 0.1943], ["F", "8j", 0.0577, 0.2744, 0.347]], "relaxed_in": "r²SCAN+U (U = 1 eV on V)", "starting_structure": "a calculated one from the Materials Cloud three-dimensional crystals database, as copied in the data set Massive Atomic Diversity", "slab": {"atoms": 60, "thickness_A": 15.7, "surface_cell": {"a": 6.07, "b": 10.43, "gamma": 90.0}}}, "ground_state": {"method": "r²SCAN+U", "program": "dft", "energy_above_hull_meV_per_atom": 5, "magnetic_order": "ferromagnetic", "kind_of_order_is_decided_in_this_method": false}, "notes_on_the_results": {"notes": ["More than 3.5 Å below the face, neighbouring atoms move 0.6 Å against each other as the slab relaxes, so it may no longer be a piece of this crystal. So its figures are unreliable, and none is given as a value.", "In the slab's middle, the orbitals that have a U started from the crystal's own filling. Near its faces they went on from a thinner slab's, which had started from that too. The free atoms were slightly shaken. Some or all of the outer V ions ended in another filling than the crystal's. The outer ions' other fillings weren't searched, and one may lie lower.", "The remaining notes are on the crystal's structure and ground state.", "The crystal's relaxation moved far from the starting structure.", "The crystal's relaxation began in space group Fm-3m with 10 atoms in the primitive cell, and didn't keep that symmetry.", "The crystal lies 5 meV per atom above another structure of this formula, one built by analogy in space group P2_1/c.", "The magnetic order is undecided, since the lowest states are too close to rank with confidence."], "on_the_method": {"known_error": "None applies, since it gives no value."}}, "run_times": {"this_property": ["The learned potential PET-OMat, first guess at the structure, which DFT may not use (10 atoms): 14 s on 4 vCPUs (Intel Xeon).", "The learned potential PET-OMat, screening and relaxations of candidate slabs, 3 runs (at most 96 atoms): from 2.2 min (1 face) to 9.0 min (13 faces) on 16 vCPUs (AMD EPYC), summing to 15 min.", "r²SCAN+U relaxation in a fixed cell, 7 runs (spin-polarised): from 41 s (20 atoms, 40 k-points, 6 steps) to 6.3 min (60 atoms, 6 k-points, cell with vacuum, 10 steps) on 16 vCPUs (AMD EPYC), summing to 22 min.", "r²SCAN+U single point, 7 runs (spin-polarised): from 7 s (20 atoms, 40 k-points) to 63 s (60 atoms, 8 k-points, cell with vacuum) on 16 vCPUs (AMD EPYC), summing to 4.0 min.", "r²SCAN+U single point with band energies (60 atoms, 8 k-points, bands at 17 k-points, spin-polarised, cell with vacuum): 2.0 min on 16 vCPUs (AMD EPYC).", "r²SCAN+U single point with band energies (10 atoms, 48 k-points, bands at 1 k-point, spin-polarised): 12 s on 4 vCPUs (AMD EPYC).", "HSE06 single point with band energies (10 atoms, 48 k-points, bands at 3 k-points, spin-polarised): 32 s on 16 vCPUs (AMD EPYC).", "Together these used 12 vCPU-hours.", "These runs were for 3 cuts of its faces together."]}}